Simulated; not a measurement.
{"formula": "Bi2CuMnO6", "space_group": "C2", "property": "effective masses", "method": {"name": "r²SCAN+U without spin–orbit coupling or phonons, as the bare bands' conductivity masses, averaged over each edge's carriers at 300 K", "program": "The DFT code and BoltzTraP2 26.3.1", "known_error": "We have no test on magnets, whose masses depend strongly on the functional and the U."}, "notes": ["A carrier's mass is the harmonic mean over directions.", "The distance to the next band is the least at one k-point, among the states within 0.1 eV of the edge.", "A density-of-states mass is that of one band with both spins which would hold as many carriers.", "Spin–orbit coupling on its heavy atoms can change the masses markedly.", "The moments are held in their order, which a real crystal may have lost at 300 K. Another order, even of nearly the same energy, can halve or double a heavy mass.", "Values are capped at 50 mₑ. A heavier mass is only rough, and the interpolation's noise can make it far too light.", "These masses can depend strongly on the U, and with the same U two codes differed by a quarter in one of our tests. Real carriers in such a crystal may hop as small polarons, which are left out.", "Coordinates of k are in the reciprocal axes of the conventional cell.", "The remaining notes are on the crystal's structure and ground state.", "r²SCAN binds monovalent Cu in oxides too weakly against divalent Cu and the metal, by about 0.1 eV for each Cu atom in our test against measurement. So it makes Cu₂O unstable against CuO and Cu, though the real one is stable.", "r²SCAN+U can choose the wrong magnetic order, or give one to a crystal that really has none."], "caution": "Some of these results are doubtful; see the notes after them.", "structure": {"cell": {"a": 9.785, "b": 5.374, "c": 5.328, "beta": 121.11}, "sites": [["Bi", "4c", 0.2491, 0, 0.7263], ["Cu", "2a", 0, 0.0452, 0], ["Mn", "2b", 0, 0.5547, 0.5], ["O", "4c", 0.0532, 0.3079, 0.2998], ["O", "4c", 0.0569, 0.804, 0.3089], ["O", "4c", 0.218, 0.5826, 0.8008]], "relaxed_in": "r²SCAN+U (U = 1.7 eV on Mn)", "starting_structure": "a calculated one from the Alexandria database"}, "values": {"electron_mass_mₑ": 1.2, "electron_masses_by_direction_mₑ": {"along c": 0.74, "along b": 0.9, "normal to the bc plane": "over 50"}, "electron_density_of_states_mass_mₑ": 2.3, "effective_density_of_conduction_states_at_300_K_per_cm3": 8.6e+19, "conduction_bottom_at": "zone-boundary point k = (1, 0, 0)", "distance_to_the_next_conduction_band_of_its_spin_eV": 1.49, "distance_to_the_conduction_bottom_of_the_other_spin_eV": 0.26, "hole_mass_mₑ": 1.3, "hole_masses_by_direction_mₑ": {"at 4° from c": 1.0, "along b": 1.1, "at 4° from the normal to the bc plane": 2.3}, "hole_density_of_states_mass_mₑ": 3.2, "effective_density_of_valence_states_at_300_K_per_cm3": 1.4e+20, "valence_top_at": "zone-boundary point k = (1, 0, −0.5)", "distance_to_the_next_valence_band_of_its_spin_eV": 0.09, "distance_to_the_valence_top_of_the_other_spin_eV": 0.02}, "ground_state": {"method": "r²SCAN+U", "program": "dft", "energy_above_hull_meV_per_atom": 71, "magnetic_order": "ferromagnetic", "kind_of_order_is_decided_in_this_method": false}, "notes_on_the_results": {"notes": ["Electrons, whose edge lies at the zone-boundary point k = (1, 0, 0): 0.74 mₑ along c, 0.90 along b and 82 normal to the bc plane, with a harmonic mean of 1.22. Their density-of-states mass, that of one band with both spins which would hold as many carriers as all their valleys do, is 2.27 mₑ. At the edge's own wavevector, the next band of its spin lies 1.49 eV higher. Among the states within 0.1 eV of the edge, that vertical distance is no smaller. The other spin's edge lies about 0.26 eV higher.", "HSE06 puts the conduction bottom at zone-boundary point k = (0.5, 0.5, −0.5), so the electrons' masses may differ from these.", "HSE06 puts the valence top near k = (0.1, 0.45, 0.18), so the holes' masses may differ from these.", "The gap of these bands, 0.83 eV, is well under HSE06's, 2.08, but HSE06 can overstate the gaps of such compounds, so either may be the nearer.", "The remaining notes are on the crystal's structure and ground state.", "The crystal's relaxation began in space group C2/m with 10 atoms in the primitive cell, and didn't keep that symmetry.", "The magnetic order is undecided, since an order that lay near or below parallel spins in rougher runs has no final run on this structure.", "The crystal has moments on Cu, which has no U, and in our tests on such compounds the gap in r²SCAN+U was typically a third of HSE06's."]}, "run_times": {"this_property": ["r²SCAN+U single point with band energies, 5 runs (10 atoms, 7×7×7 k-mesh, spin-polarised): from 36 s (bands at 307 k-points) to 43 s (bands at 253 k-points) on 16 vCPUs (AMD EPYC), summing to 3.2 min.", "BoltzTraP2, band interpolation and Boltzmann transport (10 atoms, 7 bands, 786 irreducible k-points): 19 s on 4 vCPUs (AMD EPYC).", "Together these used 52 vCPU-minutes."]}}